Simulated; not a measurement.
{"formula": "NiPNO5", "space_group": "Pmn2_1", "property": "refractive index and optical absorption", "method": {"name": "r²SCAN+U+rVV10 by independent particles, moved to HSE06's gap, without excitons, local fields, phonons or spin–orbit coupling", "program": "dft", "known_error": "We have no test on magnets, and in our tests on 54 other crystals with direct gaps over 1.2 eV, it missed the refractive index measured below the gap by 3% on average."}, "notes": ["In a magnet one shift for all transitions is crude, and those within an ion's own shell, which colour many such crystals, are missing. Local fields would lower the index and the absorption most for light polarised perpendicular to its layers. In our tests on four layered semiconductors, that index less the one within the layers was 0.2 to 0.6 too high, so a large birefringence may be half the real one, and a small one many times too small or of the wrong sign.", "The onsets share the error of HSE06's gap. In our tests on 44 magnetic insulators of 3d metals, HSE06 missed the measured gap, mostly an edge of absorption, by 0.7 eV on average, and was usually too wide.", "The remaining notes are on the crystal's structure and ground state.", "In our tests on oxides of divalent Mn or Ni, the gap in r²SCAN with a U was mostly too narrow, by up to 1.8 eV.", "r²SCAN+U+rVV10 can choose the wrong magnetic order, or give one to a crystal that really has none."], "caution": "Some of these results are doubtful; see the notes after them.", "structure": {"cell": {"a": 6.095, "b": 6.977, "c": 5.201}, "sites": [["Ni", "2a", 0, 0.1544, 0], ["P", "2a", 0, 0.88, 0.4922], ["N", "2a", 0, 0.6972, 0.9879], ["O", "2a", 0, 0.0742, 0.3617], ["O", "2a", 0, 0.5656, 0.8687], ["O", "2a", 0, 0.9197, 0.794], ["O", "4b", 0.2042, 0.758, 0.4404]], "relaxed_in": "r²SCAN+U+rVV10 (U = 2.4 eV on Ni)", "starting_structure": "a calculated one from the Alexandria database"}, "values": {"refractive_index_at_long_wavelengths": 1.77, "electronic_permittivity": 3.14, "refractive_index_at_589_nm": 1.86, "refractive_index_at_589_nm_by_polarisation": {"along a": 1.66, "along b": 1.98, "along c": 1.94}, "birefringence_at_long_wavelengths": 0.266, "birefringence_at_589_nm": 0.324, "abbe_number": 7.4, "onset_of_direct_absorption_at_1_per_μm_eV": 2.82, "onset_above_band_gap_eV": 0.11, "onset_of_direct_absorption_at_10_per_μm_eV": 2.85, "direct_absorption_at_589_nm_per_μm": 0, "efficiency_of_an_ideal_solar_cell_0.5_μm_thick_by_direct_absorption_percent": 6.4}, "ground_state": {"method": "r²SCAN+U+rVV10", "program": "dft", "energy_above_hull_meV_per_atom": 230, "magnetic_order": "antiferromagnetic"}, "notes_on_the_results": {"notes": ["Every transition is moved up by 1.19 eV, which makes the least direct gap 2.82 eV, as in HSE06. The band gap in HSE06 is 2.71 eV, and without phonons nothing is absorbed between the two.", "The transition across r²SCAN+U+rVV10's least direct gap is weak: its Kane energy 2|p|²/m is 0.08 eV, as a mean over polarisations (0.00 along a, 0.06 along b and 0.18 along c). That is summed over the 4 transitions within about 0.03 eV of the lowest. No transition at that point up to 3.0 eV higher has a mean Kane energy of 1 eV. But absorption is strong just above that gap, so the transition across the least direct gap doesn't describe the edge.", "The polarisations' onsets lie close together: their spread, from where one reaches 1 per μm to where all do, is 0.04 eV.", "Up to 10 eV, the mean ε₂, smoothed, has peaks of 1.6 at 3.3 eV, 3.2 at 5.3 eV, 1.8 at 6.4 eV and 1.1 at 7.5 eV.", "Sunlight (AM1.5G) offers 3.9 mA/cm² above the band gap of 2.71 eV, of which a film 500 nm thick on a mirror, with no reflection at its front, absorbs 2.9 by direct transitions. With only the radiative loss of a perfect absorber with that gap, a film's efficiency would be 6.4%.", "The order of its spins splits polarisations that the given structure makes alike, so the spread of the onsets is unsure, and the birefringence may owe something to that order."]}, "run_times": {"this_property": ["HSE06 single point with band energies (32 atoms, 16 k-points, bands at 2 k-points, spin-polarised): 2.9 min on 16 vCPUs (AMD EPYC).", "r²SCAN+U+rVV10 single point with independent-particle optics, 2 runs (32 atoms, 96 k-points, spin-polarised): 4.4 min (1 k-point for the optics, 66 empty bands) and 27 min (115 empty bands) on 16 vCPUs (AMD EPYC).", "Together these used 9.1 vCPU-hours."]}}